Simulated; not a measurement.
{"series": "Permittivity and gap: perovskite CaTiO₃ with 1 Bi for Ca in 8 formula units, made neutral, in the lowest arrangement found, stress-free", "what_changes": "what makes it neutral", "about": "These values are gathered from the members' own records, and the series may have further members that aren't given here. A pair of members is compared in the methods that have both. The methods disagree on it if two put it in opposite orders, each by more than any stated margin, and it's otherwise too close to tell if one is within that margin. Signs are counted likewise. A percentage is null where the mean size is within the margin. Agreement between methods doesn't show that they're right.", "quantities": [{"quantity": "1000 over the mean static permittivity", "methods_and_checks": ["DFT in VASP at 0 K, in small ordered cells, from structures that the learned potential PET-MAD proposed. Each functional has its own relaxations. A ferroelectric cell's permittivity is that of one frozen domain. So a dopant or strain that makes it more polar can lower it here, and yet raise it at room temperature, by bringing the Curie point nearer. No such permittivity has a check against measurements. Of the checks against measurements that bear on such cells, r²SCAN+rVV10 passed 2 and missed 3, as the members' records say. It missed the check of changes with doping and alloying. A doped cell is one arrangement in one shape of cell, either of which can decide the sign of a change. Undoped CaTiO₃'s permittivity in r²SCAN+rVV10 is about 290 to 590 along its axes, against a measured 170 at room temperature (quoted by Železný and others)."], "members": [{"member": "1 K for Ca", "note": "By formal charges, its ions' shifts give a polarisation in µC/cm² of 36.5 in r²SCAN+rVV10, 37.7 in PBEsol and 34.5 in the LDA. Its own record lists a doubt.", "r²SCAN+rVV10": 4.8, "PBEsol": 8.5, "LDA": 9.7}, {"member": "1 Li for Ca", "note": "By formal charges, its ions' shifts give a polarisation in µC/cm² of 23.1 in r²SCAN+rVV10, 23.8 in PBEsol and 20.3 in the LDA. Its own record lists a doubt.", "r²SCAN+rVV10": 8.0, "PBEsol": 7.6, "LDA": 9.7}, {"member": "1 Na for Ca", "note": "By formal charges, its ions' shifts give a polarisation in µC/cm² of 12.2 in r²SCAN+rVV10, 13.5 in PBEsol and 8.9 in the LDA. Its own record lists a doubt.", "r²SCAN+rVV10": 4.0, "PBEsol": 3.6, "LDA": 6.1}], "agreement": {"margin": 0.3, "all methods": {"on_each_member's_sign": {"agree": 3, "disagree": 0}, "on_each_pair's_order": {"agree": 2, "disagree": 1}}, "PBEsol against r²SCAN+rVV10": {"on_each_member's_sign": {"agree": 3, "disagree": 0}, "on_each_pair's_order": {"agree": 2, "disagree": 1}, "mean_difference": 0.967, "mean_absolute_difference_as_percent_of_the_mean_size": 26.8, "mean_absolute_difference_in_changes_between_members_as_percent_of_their_mean_size": 102.5}, "LDA against r²SCAN+rVV10": {"on_each_member's_sign": {"agree": 3, "disagree": 0}, "on_each_pair's_order": {"agree": 2, "disagree": 0, "too_close_to_tell": 1}, "mean_difference": 2.9, "mean_absolute_difference_as_percent_of_the_mean_size": 51.8, "mean_absolute_difference_in_changes_between_members_as_percent_of_their_mean_size": 80.0}}}, {"quantity": "the permittivity between fields of ±1 MV/cm along the most polarisable axis", "methods_and_checks": ["DFT in VASP at 0 K, in small ordered cells, from structures that the learned potential PET-MAD proposed. Each functional has its own relaxations. Of the checks against measurements that bear on such cells, r²SCAN+rVV10 passed none and missed 1, as the members' records say. A doped cell is one arrangement in one shape of cell, either of which can decide the sign of a change."], "members": [{"member": "1 K for Ca", "note": "The field switches it in PBEsol and the LDA. Its own record lists a doubt.", "r²SCAN+rVV10": 209.0, "PBEsol": 268.0, "LDA": 290.0}, {"member": "1 Li for Ca", "note": "Its own record lists a doubt.", "r²SCAN+rVV10": 147.0, "PBEsol": 151.0, "LDA": 113.0}, {"member": "1 Na for Ca", "note": "Its own record lists a doubt.", "r²SCAN+rVV10": 192.0, "PBEsol": 197.0, "LDA": 142.0}], "agreement": {"margin": 6.3, "all methods": {"on_each_member's_sign": {"agree": 3, "disagree": 0}, "on_each_pair's_order": {"agree": 3, "disagree": 0}}, "PBEsol against r²SCAN+rVV10": {"on_each_member's_sign": {"agree": 3, "disagree": 0}, "on_each_pair's_order": {"agree": 3, "disagree": 0}, "mean_difference": 22.7, "mean_absolute_difference_as_percent_of_the_mean_size": 12.4, "mean_absolute_difference_in_changes_between_members_as_percent_of_their_mean_size": 88.7}, "LDA against r²SCAN+rVV10": {"on_each_member's_sign": {"agree": 3, "disagree": 0}, "on_each_pair's_order": {"agree": 3, "disagree": 0}, "mean_difference": -1.0, "mean_absolute_difference_as_percent_of_the_mean_size": 30.1, "mean_absolute_difference_in_changes_between_members_as_percent_of_their_mean_size": 211.3}}}, {"quantity": "the gap, in eV", "methods_and_checks": ["DFT in VASP at 0 K, in small ordered cells, from structures that the learned potential PET-MAD proposed. Each functional has its own relaxations, but for the hybrids and any G₀W₀, which are on the r²SCAN+rVV10 structures. Of the checks against measurements that bear on such cells, HSE06 passed 1 and missed none, as the members' records say. A doped cell is one arrangement in one shape of cell, either of which can decide the sign of a change."], "members": [{"member": "1 K for Ca", "note": "Its own record lists a doubt.", "r²SCAN+rVV10": 2.56, "PBEsol": 2.25, "LDA": 2.27, "HSE06": 3.72, "dielectric-dependent hybrid": 3.71}, {"member": "1 Li for Ca", "note": "Its own record lists a doubt.", "r²SCAN+rVV10": 2.5, "PBEsol": 2.17, "LDA": 2.07, "HSE06": 3.5, "dielectric-dependent hybrid": 3.48}, {"member": "1 Na for Ca", "note": "Its own record lists a doubt.", "r²SCAN+rVV10": 2.43, "PBEsol": 2.1, "LDA": 2.01, "HSE06": 3.41, "dielectric-dependent hybrid": 3.36}], "agreement": {"margin": 0.02, "all methods": {"on_each_member's_sign": {"agree": 3, "disagree": 0}, "on_each_pair's_order": {"agree": 3, "disagree": 0}}, "PBEsol against r²SCAN+rVV10": {"on_each_member's_sign": {"agree": 3, "disagree": 0}, "on_each_pair's_order": {"agree": 3, "disagree": 0}, "mean_difference": -0.323, "mean_absolute_difference_as_percent_of_the_mean_size": 13.0, "mean_absolute_difference_in_changes_between_members_as_percent_of_their_mean_size": 15.4}, "LDA against r²SCAN+rVV10": {"on_each_member's_sign": {"agree": 3, "disagree": 0}, "on_each_pair's_order": {"agree": 3, "disagree": 0}, "mean_difference": -0.38, "mean_absolute_difference_as_percent_of_the_mean_size": 15.2, "mean_absolute_difference_in_changes_between_members_as_percent_of_their_mean_size": 107.7}, "HSE06 against r²SCAN+rVV10": {"on_each_member's_sign": {"agree": 3, "disagree": 0}, "on_each_pair's_order": {"agree": 3, "disagree": 0}, "mean_difference": 1.05, "mean_absolute_difference_as_percent_of_the_mean_size": 41.9, "mean_absolute_difference_in_changes_between_members_as_percent_of_their_mean_size": 138.5}, "dielectric-dependent hybrid against r²SCAN+rVV10": {"on_each_member's_sign": {"agree": 3, "disagree": 0}, "on_each_pair's_order": {"agree": 3, "disagree": 0}, "mean_difference": 1.02, "mean_absolute_difference_as_percent_of_the_mean_size": 40.9, "mean_absolute_difference_in_changes_between_members_as_percent_of_their_mean_size": 169.2}}}]}